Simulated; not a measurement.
{"material": "amorphous Hf₂Nd₂O₇ on 4H-SiC", "family": "amorphous insulators on GaN and silicon carbide", "design": {"channel": "4H-SiC", "host": "Nd", "guest": "Hf", "share": 0.5, "nitrogen": 0}, "what": "one periodic stack of amorphous Hf₂Nd₂O₇ and 4H-SiC(0001), with two interfaces", "formula": "Hf16Nd16C120H24O68Si120", "method": "Quenched from the melt with the learned potential PET-MAD, and partly relaxed in r²SCAN (our DFT code) with the channel's inner planes held. The barriers use this stack's line-up, HSE06 edges for the channel, and dielectric-dependent PBE0 edges for the vibrating glass. The channel is two mirrored halves, whose backs are capped with hydrogen and face each other across a gap.", "check_against_measurements": {"summary": "Barriers for holes were compared with 18 photoemission values from three groups, mostly of simple oxides on GaN. A change of insulator within one group's values was 0.63 eV off, against 1.03 eV for predicting no change, but among the metal oxides alone it was hardly better than predicting no change. Barriers for electrons failed the same check (1.6 eV off, no better than no change), and oxynitrides, the interface's own dipole and the other properties are unchecked.", "properties": {"barrier for holes": {"bar": "missed, with an error in a change of 0.63 eV, where 0.5 was allowed and predicting no change gives 1.03", "least_change_taken_as_resolved": "0.65 eV"}}, "failed": {"barrier for electrons": "an error in a change of 1.63 eV, against a bar of 0.50 and 1.60 for predicting no change"}}, "known_limit": "Against 12 measured cases on GaN and SiC, ten of this method's conduction edges were within about 0.8 eV, as often high as low. MgO's was about 3 eV too low, and that of an oxide of Al and Ti 1.5 eV too high. So a change in the barrier for electrons between insulators was no better than predicting none. Where our DFT code holds a lanthanide's 4f shell in the core, it uses pslibrary's PAW files with an added f projector. That projector was set by agreement with VASP, so a repeat in VASP isn't wholly independent.", "caveats": ["The learned potential treated Nd as La. DFT has Nd with its 4f shell in the core, so the edges leave out any 4f levels.", "By our own rule, a cell is partly crystallised if its cations' strongest Bragg peak is over half a perfect crystal's. Glassy ones have 0.15 to 0.4 of it, and some lie between.", "The hybrid's gaps of these glasses can miss those of real films by about 2 eV either way. Silica's is 9.9 eV against a measured 8.9 (Afanas'ev and Stesmans, 2000), and MgO's barriers on GaN are 2.3 eV for holes and 0.1 for electrons, against a measured 1.2 and 2.8 (Supardan and colleagues, 2019)."], "against_photoemission": "This very pair wasn't compared. In the check's Al₂Hf₂O₇ on 4H-SiC, the insulator's conduction edge over the channel's valence edge is 0.24 eV below one group's measured value, and the barrier for holes is 1.01 eV above one group's measured value. In the check's HfO₂ on 4H-SiC, the insulator's conduction edge over the channel's valence edge is 0.23 eV above one group's measured value, and the barrier for holes is 0.57 eV above one group's measured value. This design may miss by another amount.", "quench_ps": 13.8, "partly_crystallised": false, "strongest_bragg_peak_of_the_cations": 0.362, "barriers_ev": {"electrons": 0.863, "holes": 1.649}, "r2scan_gap_at_one_k_point_ev": 1.41, "largest_force_left_ev_angstrom": 0.14, "structure_from_learned_potential": {"lattice_angstrom": [[9.228, 5.328, 0.0], [-9.228, 5.328, 0.0], [0.0, 0.0, 44.185]], "sites_fractional": [["Si", 0.9994, 0.5005, 0.6207], ["Si", 0.1659, 0.8321, 0.6211], ["Si", 0.9977, 0.0, 0.6209], ["Si", 0.1636, 0.3335, 0.6204], ["Si", 0.3326, 0.6662, 0.6207], ["Si", 0.3347, 0.172, 0.6208], ["Si", 0.5022, 0.5009, 0.6193], ["Si", 0.6636, 0.8339, 0.6204], ["Si", 0.4993, 0.0011, 0.6203], ["Si", 0.6652, 0.3341, 0.6204], ["Si", 0.8345, 0.6678, 0.6201], ["Si", 0.8321, 0.1674, 0.6207], ["C", 0.167, 0.667, 0.6065], ["C", 0.3318, 0.0009, 0.6071], ["C", 0.1641, 0.1667, 0.6068], ["C", 0.3319, 0.4996, 0.6065], ["C", 0.4984, 0.833, 0.6063], ["C", 0.5002, 0.3344, 0.6053], ["C", 0.6688, 0.6702, 0.6063], ["C", 0.8313, 0.9996, 0.6066], ["C", 0.6662, 0.1667, 0.6063], ["C", 0.8334, 0.5015, 0.6063], ["C", 0.0009, 0.8352, 0.6066], ["C", 0.9982, 0.3337, 0.6063], ["Si", 0.1668, 0.6668, 0.5635], ["Si", 0.3329, 0.0001, 0.5637], ["Si", 0.1661, 0.1665, 0.5636], ["Si", 0.3326, 0.4997, 0.5634], ["Si", 0.4997, 0.8332, 0.5633], ["Si", 0.4999, 0.3332, 0.5631], ["Si", 0.6673, 0.6675, 0.5632], ["Si", 0.8328, 0.9998, 0.5634], ["Si", 0.6666, 0.1666, 0.5635], ["Si", 0.8333, 0.5003, 0.5634], ["Si", 0.0004, 0.8339, 0.5634], ["Si", 0.9995, 0.3334, 0.5634], ["C", 0.1667, 0.5, 0.5491], ["C", 0.3333, 0.8333, 0.5491], ["C", 0.1667, 1.0, 0.5491], ["C", 0.3333, 0.3333, 0.5491], ["C", 0.5, 0.6667, 0.5491], ["C", 0.5, 0.1667, 0.5491], ["C", 0.6667, 0.5, 0.5491], ["C", 0.8333, 0.8333, 0.5491], ["C", 0.6667, 1.0, 0.5491], ["C", 0.8333, 0.3333, 0.5491], ["C", 0.0, 0.6667, 0.5491], ["C", 0.0, 0.1667, 0.5491], ["Si", 0.1667, 0.5, 0.5063], ["Si", 0.3333, 0.8333, 0.5063], ["Si", 0.1667, 1.0, 0.5063], ["Si", 0.3333, 0.3333, 0.5063], ["Si", 0.5, 0.6667, 0.5063], ["Si", 0.5, 0.1667, 0.5063], ["Si", 0.6667, 0.5, 0.5063], ["Si", 0.8333, 0.8333, 0.5063], ["Si", 0.6667, 1.0, 0.5063], ["Si", 0.8333, 0.3333, 0.5063], ["Si", 0.0, 0.6667, 0.5063], ["Si", 0.0, 0.1667, 0.5063], ["C", 0.1667, 0.6667, 0.492], ["C", 0.3333, 0.0, 0.492], ["C", 0.1667, 0.1667, 0.492], ["C", 0.3333, 0.5, 0.492], ["C", 0.5, 0.8333, 0.492], ["C", 0.5, 0.3333, 0.492], ["C", 0.6667, 0.6667, 0.492], ["C", 0.8333, 0.0, 0.492], ["C", 0.6667, 0.1667, 0.492], ["C", 0.8333, 0.5, 0.492], ["C", 0.0, 0.8333, 0.492], ["C", 0.0, 0.3333, 0.492], ["Si", 0.1667, 0.6667, 0.4493], ["Si", 0.3333, 0.0, 0.4493], ["Si", 0.1667, 0.1667, 0.4493], ["Si", 0.3333, 0.5, 0.4493], ["Si", 0.5, 0.8333, 0.4493], ["Si", 0.5, 0.3333, 0.4493], ["Si", 0.6667, 0.6667, 0.4493], ["Si", 0.8333, 0.0, 0.4493], ["Si", 0.6667, 0.1667, 0.4493], ["Si", 0.8333, 0.5, 0.4493], ["Si", 0.0, 0.8333, 0.4493], ["Si", 0.0, 0.3333, 0.4493], ["C", 1.0, 0.5, 0.4351], ["C", 0.1667, 0.8333, 0.4351], ["C", 0.0, 0.0, 0.4351], ["C", 0.1667, 0.3333, 0.4351], ["C", 0.3333, 0.6667, 0.4351], ["C", 0.3333, 0.1667, 0.4351], ["C", 0.5, 0.5, 0.4351], ["C", 0.6667, 0.8333, 0.4351], ["C", 0.5, 1.0, 0.4351], ["C", 0.6667, 0.3333, 0.4351], ["C", 0.8333, 0.6667, 0.4351], ["C", 0.8333, 0.1667, 0.4351], ["Si", 1.0, 0.5, 0.3923], ["Si", 0.1667, 0.8333, 0.3923], ["Si", 0.0, 0.0, 0.3923], ["Si", 0.1667, 0.3333, 0.3923], ["Si", 0.3333, 0.6667, 0.3923], ["Si", 0.3333, 0.1667, 0.3923], ["Si", 0.5, 0.5, 0.3923], ["Si", 0.6667, 0.8333, 0.3923], ["Si", 0.5, 1.0, 0.3923], ["Si", 0.6667, 0.3333, 0.3923], ["Si", 0.8333, 0.6667, 0.3923], ["Si", 0.8333, 0.1667, 0.3923], ["C", 0.1667, 0.6667, 0.378], ["C", 0.3333, 0.0, 0.378], ["C", 0.1667, 0.1667, 0.378], ["C", 0.3333, 0.5, 0.378], ["C", 0.5, 0.8333, 0.378], ["C", 0.5, 0.3333, 0.378], ["C", 0.6667, 0.6667, 0.378], ["C", 0.8333, 0.0, 0.378], ["C", 0.6667, 0.1667, 0.378], ["C", 0.8333, 0.5, 0.378], ["C", 0.0, 0.8333, 0.378], ["C", 0.0, 0.3333, 0.378], ["H", 0.1667, 0.6667, 0.3538], ["H", 0.3333, 0.0, 0.3538], ["H", 0.1667, 0.1667, 0.3538], ["H", 0.3333, 0.5, 0.3538], ["H", 0.5, 0.8333, 0.3538], ["H", 0.5, 0.3333, 0.3538], ["H", 0.6667, 0.6667, 0.3538], ["H", 0.8333, 0.0, 0.3538], ["H", 0.6667, 0.1667, 0.3538], ["H", 0.8333, 0.5, 0.3538], ["H", 0.0, 0.8333, 0.3538], ["H", 0.0, 0.3333, 0.3538], ["Si", 0.0016, 0.5028, 0.9996], ["Si", 0.1669, 0.8353, 0.9987], ["Si", 0.0023, 0.001, 0.0051], ["Si", 0.1668, 0.338, 0.9999], ["Si", 0.3356, 0.6668, 0.0013], ["Si", 0.336, 0.1651, 0.001], ["Si", 0.4981, 0.4957, 0.9986], ["Si", 0.6614, 0.831, 0.9997], ["Si", 0.4988, 0.9978, 0.9986], ["Si", 0.6688, 0.3352, 0.9975], ["Si", 0.8315, 0.6698, 0.9982], ["Si", 0.8358, 0.1662, 0.999], ["C", 0.1682, 0.6689, 0.0141], ["C", 0.3339, 0.9988, 0.0143], ["C", 0.1694, 0.171, 0.0144], ["C", 0.3345, 0.4994, 0.0147], ["C", 0.4999, 0.8344, 0.0148], ["C", 0.5021, 0.3331, 0.014], ["C", 0.6633, 0.6651, 0.0134], ["C", 0.831, 0.9977, 0.0143], ["C", 0.6673, 0.1665, 0.0126], ["C", 0.8338, 0.5029, 0.0129], ["C", 0.9998, 0.8319, 0.0146], ["C", 0.9996, 0.334, 0.0141], ["Si", 0.1669, 0.6673, 0.0568], ["Si", 0.3339, 0.9996, 0.0568], ["Si", 0.1672, 0.1676, 0.0574], ["Si", 0.3338, 0.4998, 0.0571], ["Si", 0.5001, 0.8338, 0.0571], ["Si", 0.501, 0.3336, 0.0566], ["Si", 0.6657, 0.6659, 0.0564], ["Si", 0.8326, 0.9994, 0.0573], ["Si", 0.6666, 0.167, 0.056], ["Si", 0.8331, 0.5004, 0.0561], ["Si", 0.9998, 0.8325, 0.0572], ["Si", 0.9997, 0.3336, 0.0568], ["C", 0.1667, 0.5, 0.0711], ["C", 0.3333, 0.8333, 0.0711], ["C", 0.1667, 1.0, 0.0711], ["C", 0.3333, 0.3333, 0.0711], ["C", 0.5, 0.6667, 0.0711], ["C", 0.5, 0.1667, 0.0711], ["C", 0.6667, 0.5, 0.0711], ["C", 0.8333, 0.8333, 0.0711], ["C", 0.6667, 1.0, 0.0711], ["C", 0.8333, 0.3333, 0.0711], ["C", 0.0, 0.6667, 0.0711], ["C", 0.0, 0.1667, 0.0711], ["Si", 0.1667, 0.5, 0.114], ["Si", 0.3333, 0.8333, 0.114], ["Si", 0.1667, 1.0, 0.114], ["Si", 0.3333, 0.3333, 0.114], ["Si", 0.5, 0.6667, 0.114], ["Si", 0.5, 0.1667, 0.114], ["Si", 0.6667, 0.5, 0.114], ["Si", 0.8333, 0.8333, 0.114], ["Si", 0.6667, 1.0, 0.114], ["Si", 0.8333, 0.3333, 0.114], ["Si", 0.0, 0.6667, 0.114], ["Si", 0.0, 0.1667, 0.114], ["C", 0.1667, 0.6667, 0.1282], ["C", 0.3333, 0.0, 0.1282], ["C", 0.1667, 0.1667, 0.1282], ["C", 0.3333, 0.5, 0.1282], ["C", 0.5, 0.8333, 0.1282], ["C", 0.5, 0.3333, 0.1282], ["C", 0.6667, 0.6667, 0.1282], ["C", 0.8333, 0.0, 0.1282], ["C", 0.6667, 0.1667, 0.1282], ["C", 0.8333, 0.5, 0.1282], ["C", 0.0, 0.8333, 0.1282], ["C", 0.0, 0.3333, 0.1282], ["Si", 0.1667, 0.6667, 0.171], ["Si", 0.3333, 0.0, 0.171], ["Si", 0.1667, 0.1667, 0.171], ["Si", 0.3333, 0.5, 0.171], ["Si", 0.5, 0.8333, 0.171], ["Si", 0.5, 0.3333, 0.171], ["Si", 0.6667, 0.6667, 0.171], ["Si", 0.8333, 0.0, 0.171], ["Si", 0.6667, 0.1667, 0.171], ["Si", 0.8333, 0.5, 0.171], ["Si", 0.0, 0.8333, 0.171], ["Si", 0.0, 0.3333, 0.171], ["C", 1.0, 0.5, 0.1851], ["C", 0.1667, 0.8333, 0.1851], ["C", 0.0, 0.0, 0.1851], ["C", 0.1667, 0.3333, 0.1851], ["C", 0.3333, 0.6667, 0.1851], ["C", 0.3333, 0.1667, 0.1851], ["C", 0.5, 0.5, 0.1851], ["C", 0.6667, 0.8333, 0.1851], ["C", 0.5, 1.0, 0.1851], ["C", 0.6667, 0.3333, 0.1851], ["C", 0.8333, 0.6667, 0.1851], ["C", 0.8333, 0.1667, 0.1851], ["Si", 1.0, 0.5, 0.2279], ["Si", 0.1667, 0.8333, 0.2279], ["Si", 0.0, 0.0, 0.2279], ["Si", 0.1667, 0.3333, 0.2279], ["Si", 0.3333, 0.6667, 0.2279], ["Si", 0.3333, 0.1667, 0.2279], ["Si", 0.5, 0.5, 0.2279], ["Si", 0.6667, 0.8333, 0.2279], ["Si", 0.5, 1.0, 0.2279], ["Si", 0.6667, 0.3333, 0.2279], ["Si", 0.8333, 0.6667, 0.2279], ["Si", 0.8333, 0.1667, 0.2279], ["C", 0.1667, 0.6667, 0.2422], ["C", 0.3333, 0.0, 0.2422], ["C", 0.1667, 0.1667, 0.2422], ["C", 0.3333, 0.5, 0.2422], ["C", 0.5, 0.8333, 0.2422], ["C", 0.5, 0.3333, 0.2422], ["C", 0.6667, 0.6667, 0.2422], ["C", 0.8333, 0.0, 0.2422], ["C", 0.6667, 0.1667, 0.2422], ["C", 0.8333, 0.5, 0.2422], ["C", 0.0, 0.8333, 0.2422], ["C", 0.0, 0.3333, 0.2422], ["H", 0.1667, 0.6667, 0.2664], ["H", 0.3333, 0.0, 0.2664], ["H", 0.1667, 0.1667, 0.2664], ["H", 0.3333, 0.5, 0.2664], ["H", 0.5, 0.8333, 0.2664], ["H", 0.5, 0.3333, 0.2664], ["H", 0.6667, 0.6667, 0.2664], ["H", 0.8333, 0.0, 0.2664], ["H", 0.6667, 0.1667, 0.2664], ["H", 0.8333, 0.5, 0.2664], ["H", 0.0, 0.8333, 0.2664], ["H", 0.0, 0.3333, 0.2664], ["Nd", 0.3633, 0.4553, 0.6917], ["O", 0.4753, 0.973, 0.7138], ["Nd", 0.2686, 0.0185, 0.6937], ["O", 0.1535, 0.5162, 0.853], ["O", 0.5416, 0.9836, 0.9041], ["O", 0.7741, 0.4233, 0.8937], ["Hf", 0.0327, 0.8083, 0.7567], ["O", 0.2886, 0.4494, 0.9087], ["O", 0.6655, 0.3313, 0.6566], ["O", 0.8549, 0.597, 0.7656], ["Nd", 0.012, 0.462, 0.7505], ["Nd", 0.2565, 0.7667, 0.8363], ["O", 0.0869, 0.8617, 0.8015], ["O", 0.8464, 0.1547, 0.9627], ["Hf", 0.9362, 0.4537, 0.8662], ["Hf", 0.0015, 0.1754, 0.6878], ["O", 0.9815, 0.8241, 0.7095], ["O", 0.2447, 0.1721, 0.8061], ["O", 0.182, 0.2001, 0.7091], ["Nd", 0.6954, 0.5875, 0.813], ["O", 0.1361, 0.1258, 0.9204], ["Nd", 0.6863, 0.9464, 0.8563], ["O", 0.0029, 0.4009, 0.9055], ["Hf", 0.813, 0.0262, 0.7605], ["O", 0.0178, 0.5071, 0.9632], ["O", 0.108, 0.69, 0.7263], ["Hf", 0.7446, 0.2237, 0.8099], ["O", 0.3318, 0.1616, 0.9644], ["O", 0.8338, 0.0502, 0.9009], ["O", 0.5729, 0.5154, 0.8615], ["Nd", 0.4203, 0.2358, 0.8494], ["O", 0.3122, 0.7334, 0.784], ["O", 0.435, 0.259, 0.905], ["O", 0.6686, 0.6441, 0.7088], ["O", 0.5566, 0.6986, 0.9042], ["O", 0.4253, 0.5664, 0.8128], ["O", 0.9525, 0.3944, 0.8008], ["O", 0.5433, 0.0433, 0.8196], ["O", 0.2811, 0.7215, 0.9143], ["O", 0.6553, 0.8372, 0.9625], ["Nd", 0.695, 0.2218, 0.6949], ["O", 0.0363, 0.1616, 0.7727], ["O", 0.1559, 0.8195, 0.6588], ["O", 0.6561, 0.8343, 0.6594], ["O", 0.336, 0.1831, 0.6573], ["O", 0.8395, 0.167, 0.658], ["Hf", 0.4935, 0.811, 0.9302], ["O", 0.8326, 0.8163, 0.8342], ["O", 0.8284, 0.2424, 0.8537], ["O", 0.6473, 0.3437, 0.8177], ["O", 0.848, 0.6812, 0.658], ["Nd", 0.2976, 0.2463, 0.7571], ["O", 0.3407, 0.6707, 0.6586], ["Hf", 0.437, 0.6448, 0.769], ["Nd", 0.0637, 0.2295, 0.8829], ["O", 0.4526, 0.759, 0.8543], ["O", 0.1775, 0.3525, 0.9628], ["Hf", 0.484, 0.8261, 0.6862], ["O", 0.1539, 0.3304, 0.658], ["O", 0.7235, 0.1625, 0.764], ["Hf", 0.3232, 0.3048, 0.9351], ["O", 0.0491, 0.0492, 0.8516], ["Hf", 0.1703, 0.526, 0.9341], ["Nd", 0.1689, 0.378, 0.8112], ["O", 0.2845, 0.3461, 0.8544], ["O", 0.2463, 0.4547, 0.7595], ["O", 0.9818, 0.996, 0.659], ["O", 0.8999, 0.7869, 0.9017], ["O", 0.1611, 0.8463, 0.9625], ["Hf", 0.4156, 0.5621, 0.8678], ["O", 0.8269, 0.6893, 0.962], ["O", 0.6741, 0.3404, 0.9607], ["O", 0.2352, 0.9927, 0.7481], ["O", 0.3452, 0.6628, 0.9644], ["O", 0.2174, 0.9263, 0.8696], ["O", 0.8954, 0.8827, 0.7678], ["Hf", 0.9938, 0.6465, 0.6868], ["O", 0.0031, 0.5102, 0.6576], ["O", 0.8259, 0.055, 0.8089], ["O", 0.5111, 0.5093, 0.6555], ["Hf", 0.8134, 0.8196, 0.6876], ["O", 0.6063, 0.8579, 0.7665], ["Nd", 0.9005, 0.9464, 0.9389], ["Nd", 0.6889, 0.5505, 0.919], ["Hf", 0.9964, 0.8381, 0.863], ["O", 0.8343, 0.476, 0.711], ["O", 0.4286, 0.6789, 0.7189], ["Hf", 0.6826, 0.5053, 0.7352], ["O", 0.5248, 0.3013, 0.7264], ["O", 0.5472, 0.5229, 0.7654], ["O", 0.9452, 0.2823, 0.7153], ["O", 0.4877, 0.4753, 0.9615], ["O", 0.829, 0.9905, 0.7122], ["O", 0.4981, 0.9938, 0.6575], ["Hf", 0.0152, 0.0101, 0.8063], ["Nd", 0.2998, 0.9746, 0.9225], ["O", 0.9757, 0.6463, 0.8495], ["Nd", 0.4523, 0.9722, 0.7673], ["Nd", 0.7321, 0.2116, 0.9243], ["O", 0.4916, 0.9833, 0.9616]]}, "structure_after_r2scan": {"lattice_angstrom": [[9.228, 5.328, 0.0], [-9.228, 5.328, 0.0], [0.0, 0.0, 44.185]], "sites_fractional": [["Si", 0.9988, 0.5003, 0.6209], ["Si", 0.1657, 0.8316, 0.6221], ["Si", 0.997, 1.0, 0.6214], ["Si", 0.162, 0.3325, 0.6204], ["Si", 0.3324, 0.6657, 0.6206], ["Si", 0.3336, 0.1697, 0.6212], ["Si", 0.5008, 0.4987, 0.6199], ["Si", 0.6632, 0.8326, 0.6206], ["Si", 0.5, 0.0009, 0.6202], ["Si", 0.6643, 0.3333, 0.6203], ["Si", 0.8339, 0.6665, 0.6206], ["Si", 0.8307, 0.1672, 0.6208], ["C", 0.1665, 0.6668, 0.6069], ["C", 0.3314, 0.9995, 0.6074], ["C", 0.1637, 0.1661, 0.607], ["C", 0.3313, 0.4988, 0.6067], ["C", 0.4984, 0.8323, 0.6063], ["C", 0.4989, 0.3331, 0.6055], ["C", 0.6679, 0.6685, 0.6068], ["C", 0.8307, 0.9993, 0.607], ["C", 0.6658, 0.1665, 0.606], ["C", 0.833, 0.5009, 0.6064], ["C", 0.0006, 0.8346, 0.6073], ["C", 0.9973, 0.3335, 0.6064], ["Si", 0.1667, 0.6669, 0.5637], ["Si", 0.3327, 0.9997, 0.564], ["Si", 0.166, 0.1663, 0.5638], ["Si", 0.3325, 0.4995, 0.5636], ["Si", 0.4998, 0.833, 0.5634], ["Si", 0.4996, 0.3329, 0.5633], ["Si", 0.6673, 0.6671, 0.5635], ["Si", 0.8327, 0.9997, 0.5637], ["Si", 0.6665, 0.1666, 0.5634], ["Si", 0.8332, 0.5002, 0.5636], ["Si", 0.0005, 0.8338, 0.5639], ["Si", 0.9993, 0.3334, 0.5635], ["C", 0.1667, 0.5, 0.5491], ["C", 0.3333, 0.8333, 0.5491], ["C", 0.1667, 1.0, 0.5491], ["C", 0.3333, 0.3333, 0.5491], ["C", 0.5, 0.6667, 0.5491], ["C", 0.5, 0.1667, 0.5491], ["C", 0.6667, 0.5, 0.5491], ["C", 0.8333, 0.8333, 0.5491], ["C", 0.6667, 1.0, 0.5491], ["C", 0.8333, 0.3333, 0.5491], ["C", 0.0, 0.6667, 0.5491], ["C", 0.0, 0.1667, 0.5491], ["Si", 0.1667, 0.5, 0.5063], ["Si", 0.3333, 0.8333, 0.5063], ["Si", 0.1667, 1.0, 0.5063], ["Si", 0.3333, 0.3333, 0.5063], ["Si", 0.5, 0.6667, 0.5063], ["Si", 0.5, 0.1667, 0.5063], ["Si", 0.6667, 0.5, 0.5063], ["Si", 0.8333, 0.8333, 0.5063], ["Si", 0.6667, 1.0, 0.5063], ["Si", 0.8333, 0.3333, 0.5063], ["Si", 0.0, 0.6667, 0.5063], ["Si", 0.0, 0.1667, 0.5063], ["C", 0.1667, 0.6667, 0.492], ["C", 0.3333, 0.0, 0.492], ["C", 0.1667, 0.1667, 0.492], ["C", 0.3333, 0.5, 0.492], ["C", 0.5, 0.8333, 0.492], ["C", 0.5, 0.3333, 0.492], ["C", 0.6667, 0.6667, 0.492], ["C", 0.8333, 0.0, 0.492], ["C", 0.6667, 0.1667, 0.492], ["C", 0.8333, 0.5, 0.492], ["C", 0.0, 0.8333, 0.492], ["C", 0.0, 0.3333, 0.492], ["Si", 0.1667, 0.6667, 0.4493], ["Si", 0.3333, 0.0, 0.4493], ["Si", 0.1667, 0.1667, 0.4493], ["Si", 0.3333, 0.5, 0.4493], ["Si", 0.5, 0.8333, 0.4493], ["Si", 0.5, 0.3333, 0.4493], ["Si", 0.6667, 0.6667, 0.4493], ["Si", 0.8333, 0.0, 0.4493], ["Si", 0.6667, 0.1667, 0.4493], ["Si", 0.8333, 0.5, 0.4493], ["Si", 0.0, 0.8333, 0.4493], ["Si", 0.0, 0.3333, 0.4493], ["C", 1.0, 0.5, 0.4351], ["C", 0.1667, 0.8333, 0.4351], ["C", 0.0, 0.0, 0.4351], ["C", 0.1667, 0.3333, 0.4351], ["C", 0.3333, 0.6667, 0.4351], ["C", 0.3333, 0.1667, 0.4351], ["C", 0.5, 0.5, 0.4351], ["C", 0.6667, 0.8333, 0.4351], ["C", 0.5, 1.0, 0.4351], ["C", 0.6667, 0.3333, 0.4351], ["C", 0.8333, 0.6667, 0.4351], ["C", 0.8333, 0.1667, 0.4351], ["Si", 1.0, 0.5, 0.3923], ["Si", 0.1667, 0.8333, 0.3923], ["Si", 0.0, 0.0, 0.3923], ["Si", 0.1667, 0.3333, 0.3923], ["Si", 0.3333, 0.6667, 0.3923], ["Si", 0.3333, 0.1667, 0.3923], ["Si", 0.5, 0.5, 0.3923], ["Si", 0.6667, 0.8333, 0.3923], ["Si", 0.5, 1.0, 0.3923], ["Si", 0.6667, 0.3333, 0.3923], ["Si", 0.8333, 0.6667, 0.3923], ["Si", 0.8333, 0.1667, 0.3923], ["C", 0.1667, 0.6667, 0.378], ["C", 0.3333, 0.0, 0.378], ["C", 0.1667, 0.1667, 0.378], ["C", 0.3333, 0.5, 0.378], ["C", 0.5, 0.8333, 0.378], ["C", 0.5, 0.3333, 0.378], ["C", 0.6667, 0.6667, 0.378], ["C", 0.8333, 0.0, 0.378], ["C", 0.6667, 0.1667, 0.378], ["C", 0.8333, 0.5, 0.378], ["C", 0.0, 0.8333, 0.378], ["C", 0.0, 0.3333, 0.378], ["H", 0.1667, 0.6667, 0.3538], ["H", 0.3333, 0.0, 0.3538], ["H", 0.1667, 0.1667, 0.3538], ["H", 0.3333, 0.5, 0.3538], ["H", 0.5, 0.8333, 0.3538], ["H", 0.5, 0.3333, 0.3538], ["H", 0.6667, 0.6667, 0.3538], ["H", 0.8333, 0.0, 0.3538], ["H", 0.6667, 0.1667, 0.3538], ["H", 0.8333, 0.5, 0.3538], ["H", 0.0, 0.8333, 0.3538], ["H", 0.0, 0.3333, 0.3538], ["Si", 0.003, 0.5027, 0.9988], ["Si", 0.1683, 0.8363, 0.9978], ["Si", 0.0026, 0.0005, 0.0097], ["Si", 0.167, 0.3385, 0.9995], ["Si", 0.3365, 0.6662, 0.0006], ["Si", 0.3387, 0.1638, 0.0009], ["Si", 0.4992, 0.4948, 0.9982], ["Si", 0.6619, 0.8297, 0.9993], ["Si", 0.4979, 0.9956, 0.9986], ["Si", 0.67, 0.3329, 0.9959], ["Si", 0.8293, 0.6666, 0.9972], ["Si", 0.8366, 0.1676, 0.9979], ["C", 0.169, 0.6693, 0.0133], ["C", 0.3339, 0.9978, 0.0144], ["C", 0.1701, 0.17, 0.0137], ["C", 0.3352, 0.4988, 0.0142], ["C", 0.5008, 0.8331, 0.0146], ["C", 0.5037, 0.3325, 0.0135], ["C", 0.6639, 0.6644, 0.013], ["C", 0.8327, 0.9982, 0.0136], ["C", 0.6676, 0.1652, 0.012], ["C", 0.8344, 0.5019, 0.0119], ["C", 0.999, 0.8308, 0.0137], ["C", 0.9999, 0.3339, 0.0137], ["Si", 0.1674, 0.6675, 0.0562], ["Si", 0.3342, 0.9992, 0.0567], ["Si", 0.1681, 0.1684, 0.0578], ["Si", 0.3338, 0.5, 0.0567], ["Si", 0.4998, 0.8329, 0.0569], ["Si", 0.5019, 0.3334, 0.0562], ["Si", 0.6651, 0.6651, 0.0561], ["Si", 0.8321, 0.9994, 0.0576], ["Si", 0.6667, 0.1672, 0.0556], ["Si", 0.8327, 0.4998, 0.0555], ["Si", 0.9995, 0.8315, 0.0575], ["Si", 0.9997, 0.3341, 0.0564], ["C", 0.1667, 0.5, 0.0711], ["C", 0.3333, 0.8333, 0.0711], ["C", 0.1667, 1.0, 0.0711], ["C", 0.3333, 0.3333, 0.0711], ["C", 0.5, 0.6667, 0.0711], ["C", 0.5, 0.1667, 0.0711], ["C", 0.6667, 0.5, 0.0711], ["C", 0.8333, 0.8333, 0.0711], ["C", 0.6667, 1.0, 0.0711], ["C", 0.8333, 0.3333, 0.0711], ["C", 0.0, 0.6667, 0.0711], ["C", 0.0, 0.1667, 0.0711], ["Si", 0.1667, 0.5, 0.114], ["Si", 0.3333, 0.8333, 0.114], ["Si", 0.1667, 1.0, 0.114], ["Si", 0.3333, 0.3333, 0.114], ["Si", 0.5, 0.6667, 0.114], ["Si", 0.5, 0.1667, 0.114], ["Si", 0.6667, 0.5, 0.114], ["Si", 0.8333, 0.8333, 0.114], ["Si", 0.6667, 1.0, 0.114], ["Si", 0.8333, 0.3333, 0.114], ["Si", 0.0, 0.6667, 0.114], ["Si", 0.0, 0.1667, 0.114], ["C", 0.1667, 0.6667, 0.1282], ["C", 0.3333, 0.0, 0.1282], ["C", 0.1667, 0.1667, 0.1282], ["C", 0.3333, 0.5, 0.1282], ["C", 0.5, 0.8333, 0.1282], ["C", 0.5, 0.3333, 0.1282], ["C", 0.6667, 0.6667, 0.1282], ["C", 0.8333, 0.0, 0.1282], ["C", 0.6667, 0.1667, 0.1282], ["C", 0.8333, 0.5, 0.1282], ["C", 0.0, 0.8333, 0.1282], ["C", 0.0, 0.3333, 0.1282], ["Si", 0.1667, 0.6667, 0.171], ["Si", 0.3333, 0.0, 0.171], ["Si", 0.1667, 0.1667, 0.171], ["Si", 0.3333, 0.5, 0.171], ["Si", 0.5, 0.8333, 0.171], ["Si", 0.5, 0.3333, 0.171], ["Si", 0.6667, 0.6667, 0.171], ["Si", 0.8333, 0.0, 0.171], ["Si", 0.6667, 0.1667, 0.171], ["Si", 0.8333, 0.5, 0.171], ["Si", 0.0, 0.8333, 0.171], ["Si", 0.0, 0.3333, 0.171], ["C", 1.0, 0.5, 0.1851], ["C", 0.1667, 0.8333, 0.1851], ["C", 0.0, 0.0, 0.1851], ["C", 0.1667, 0.3333, 0.1851], ["C", 0.3333, 0.6667, 0.1851], ["C", 0.3333, 0.1667, 0.1851], ["C", 0.5, 0.5, 0.1851], ["C", 0.6667, 0.8333, 0.1851], ["C", 0.5, 1.0, 0.1851], ["C", 0.6667, 0.3333, 0.1851], ["C", 0.8333, 0.6667, 0.1851], ["C", 0.8333, 0.1667, 0.1851], ["Si", 1.0, 0.5, 0.2279], ["Si", 0.1667, 0.8333, 0.2279], ["Si", 0.0, 0.0, 0.2279], ["Si", 0.1667, 0.3333, 0.2279], ["Si", 0.3333, 0.6667, 0.2279], ["Si", 0.3333, 0.1667, 0.2279], ["Si", 0.5, 0.5, 0.2279], ["Si", 0.6667, 0.8333, 0.2279], ["Si", 0.5, 1.0, 0.2279], ["Si", 0.6667, 0.3333, 0.2279], ["Si", 0.8333, 0.6667, 0.2279], ["Si", 0.8333, 0.1667, 0.2279], ["C", 0.1667, 0.6667, 0.2422], ["C", 0.3333, 0.0, 0.2422], ["C", 0.1667, 0.1667, 0.2422], ["C", 0.3333, 0.5, 0.2422], ["C", 0.5, 0.8333, 0.2422], ["C", 0.5, 0.3333, 0.2422], ["C", 0.6667, 0.6667, 0.2422], ["C", 0.8333, 0.0, 0.2422], ["C", 0.6667, 0.1667, 0.2422], ["C", 0.8333, 0.5, 0.2422], ["C", 0.0, 0.8333, 0.2422], ["C", 0.0, 0.3333, 0.2422], ["H", 0.1667, 0.6667, 0.2664], ["H", 0.3333, 0.0, 0.2664], ["H", 0.1667, 0.1667, 0.2664], ["H", 0.3333, 0.5, 0.2664], ["H", 0.5, 0.8333, 0.2664], ["H", 0.5, 0.3333, 0.2664], ["H", 0.6667, 0.6667, 0.2664], ["H", 0.8333, 0.0, 0.2664], ["H", 0.6667, 0.1667, 0.2664], ["H", 0.8333, 0.5, 0.2664], ["H", 0.0, 0.8333, 0.2664], ["H", 0.0, 0.3333, 0.2664], ["Nd", 0.3494, 0.4587, 0.6901], ["O", 0.469, 0.9755, 0.7131], ["Nd", 0.2566, 0.0162, 0.6948], ["O", 0.1755, 0.524, 0.8534], ["O", 0.5446, 0.992, 0.9054], ["O", 0.7903, 0.432, 0.8908], ["Hf", 0.0245, 0.8021, 0.7581], ["O", 0.2889, 0.4443, 0.909], ["O", 0.6644, 0.3312, 0.6564], ["O", 0.8348, 0.5904, 0.7671], ["Nd", 0.9775, 0.4389, 0.7546], ["Nd", 0.2817, 0.7858, 0.839], ["O", 0.0806, 0.8639, 0.8024], ["O", 0.8479, 0.155, 0.9617], ["Hf", 0.9474, 0.4503, 0.8619], ["Hf", 0.9927, 0.1755, 0.6882], ["O", 0.9862, 0.8252, 0.7097], ["O", 0.2344, 0.1766, 0.8057], ["O", 0.1793, 0.2077, 0.7095], ["Nd", 0.6619, 0.5708, 0.8132], ["O", 0.1362, 0.1178, 0.9224], ["Nd", 0.7141, 0.9327, 0.8583], ["O", 0.0086, 0.395, 0.9033], ["Hf", 0.8015, 0.0236, 0.7609], ["O", 0.021, 0.5066, 0.9622], ["O", 0.0866, 0.6691, 0.7301], ["Hf", 0.7245, 0.2079, 0.8139], ["O", 0.3366, 0.1596, 0.9643], ["O", 0.8361, 0.0405, 0.903], ["O", 0.5608, 0.5059, 0.862], ["Nd", 0.4118, 0.2273, 0.8507], ["O", 0.3132, 0.7441, 0.7863], ["O", 0.4361, 0.2569, 0.9053], ["O", 0.6696, 0.6438, 0.7096], ["O", 0.559, 0.6968, 0.9048], ["O", 0.4235, 0.5627, 0.8115], ["O", 0.9428, 0.3924, 0.8096], ["O", 0.5123, 0.0421, 0.8185], ["O", 0.2863, 0.7235, 0.9131], ["O", 0.661, 0.8406, 0.9622], ["Nd", 0.6844, 0.2182, 0.6945], ["O", 0.0231, 0.1695, 0.7744], ["O", 0.1571, 0.8197, 0.6602], ["O", 0.6559, 0.8311, 0.6596], ["O", 0.3322, 0.1748, 0.6577], ["O", 0.835, 0.1678, 0.6582], ["Hf", 0.4985, 0.8155, 0.9302], ["O", 0.8216, 0.7913, 0.8345], ["O", 0.8143, 0.2182, 0.8564], ["O", 0.6386, 0.3398, 0.82], ["O", 0.8473, 0.6785, 0.6587], ["Nd", 0.2903, 0.2481, 0.7565], ["O", 0.3424, 0.6696, 0.6586], ["Hf", 0.4202, 0.644, 0.7681], ["Nd", 0.0686, 0.2225, 0.8859], ["O", 0.4719, 0.7636, 0.8538], ["O", 0.1789, 0.351, 0.9624], ["Hf", 0.4842, 0.8278, 0.6861], ["O", 0.1488, 0.3293, 0.658], ["O", 0.725, 0.1731, 0.7665], ["Hf", 0.3272, 0.3043, 0.9359], ["O", 0.0169, 0.0402, 0.851], ["Hf", 0.173, 0.5267, 0.9332], ["Nd", 0.1712, 0.3791, 0.8122], ["O", 0.2754, 0.3368, 0.8549], ["O", 0.2244, 0.4584, 0.761], ["O", 0.9805, 0.9971, 0.6596], ["O", 0.8911, 0.7821, 0.8995], ["O", 0.1588, 0.851, 0.9617], ["Hf", 0.4079, 0.5601, 0.8687], ["O", 0.8249, 0.6866, 0.9608], ["O", 0.6779, 0.3352, 0.9589], ["O", 0.2296, 0.9922, 0.7489], ["O", 0.3474, 0.6618, 0.9636], ["O", 0.2267, 0.9499, 0.8694], ["O", 0.8959, 0.8895, 0.7666], ["Hf", 0.9867, 0.638, 0.6884], ["O", 0.0022, 0.5112, 0.658], ["O", 0.8017, 0.0328, 0.8087], ["O", 0.506, 0.5042, 0.6562], ["Hf", 0.8134, 0.8178, 0.6881], ["O", 0.5933, 0.8587, 0.7633], ["Nd", 0.9005, 0.9331, 0.9383], ["Nd", 0.6912, 0.5455, 0.917], ["Hf", 0.999, 0.8341, 0.8616], ["O", 0.8204, 0.4668, 0.7117], ["O", 0.4195, 0.6742, 0.7181], ["Hf", 0.6679, 0.4958, 0.7356], ["O", 0.5119, 0.2886, 0.7269], ["O", 0.5179, 0.5067, 0.7627], ["O", 0.9311, 0.2784, 0.7159], ["O", 0.4912, 0.4741, 0.9609], ["O", 0.823, 0.9885, 0.7121], ["O", 0.5045, 0.9945, 0.6573], ["Hf", 0.0109, 0.0132, 0.8055], ["Nd", 0.3133, 0.9844, 0.9234], ["O", 0.0125, 0.6583, 0.8518], ["Nd", 0.4446, 0.974, 0.7668], ["Nd", 0.7486, 0.2181, 0.9213], ["O", 0.4822, 0.9745, 0.9618]]}, "definitions": "The barrier for holes is the channel's valence edge less the insulator's, and that for electrons is the insulator's conduction edge less the channel's. By our own rule, the glass's valence edge passes over one filled level for every 20 anions, which in oxides usually puts it 0.2 to 0.7 eV under the highest, and with nitrogen can put it further. Its conduction edge passes over up to as many empty levels that are spread over fewer than ten atoms.", "run_times": ["r²SCAN and HSE06 on the channel's crystal in our DFT code (8 atoms): 8 s on 16 vCPUs (Intel Xeon).", "melt, quench and vibrations of the glass with PET-MAD, 6 runs (99 atoms): 936 to 2,551 s each on 4 vCPUs (AMD EPYC, Intel Xeon).", "r²SCAN relaxation of the glass in our DFT code, 6 runs (99 atoms): 188 to 785 s each on 16 vCPUs (AMD EPYC, Intel Xeon).", "levels of the glass in our DFT code, once with HSE06 and twice with dielectric-dependent PBE0, 6 runs (99 atoms): 411 to 823 s each on 16 vCPUs (AMD EPYC, Intel Xeon).", "melt and quench of the insulator on the channel with PET-MAD, 10 runs (268 atoms): 1,290 to 2,405 s each on 16 vCPUs (AMD EPYC).", "r²SCAN relaxation of the stack in our DFT code, 10 runs (364 atoms): 266 to 1,023 s each on 16 vCPUs (AMD EPYC, Intel Xeon)."]}